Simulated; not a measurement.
{"fragment": "CH3C(O)CHC(O)CH2O", "formula": "C5H6O3", "face": "Cu(111)", "about": "Part of a network of reactions for the thermal atomic layer deposition of Cu on itself. The slab was cut from the crystal at rev-vdW-DF2's lattice (a = 3.608 Å), and is 6.2 Å thick, with its lowest 50% of atoms held. In rev-vdW-DF2's tests of this slab with Cl, CO and an adatom, a finer k-mesh than the energies' moved an energy of adsorption by up to 0.02 eV (1.4%), a wider cell (where the site was the same) by 0.03 eV (2.2%), and more held layers by 0.04 eV (3.0%), where the percentages are of those energies' mean size.", "method": "Plane-wave PAW DFT. rev-vdW-DF2 made the structures and vibrations, from starts that learned potentials proposed, and r²SCAN+rVV10, optB88-vdW and RPBE are single points on those structures. optB88-vdW is close kin to rev-vdW-DF2, so their agreement shows little, and RPBE has no dispersion, so it binds large fragments too weakly. A star marks what is adsorbed. Each fragment is alone in its cell on a clean face, where a film that grows is crowded and rough. Energies are electronic, with no zero-point energy unless they say so. The slab is Cu64, with its lowest 32 atoms held, in a cell of 0.90 nm² by 25 Å, with a dipole correction. Its k-mesh is 2×2 shifted for structures and 4×4 shifted for energies, which are extrapolated from a Gaussian smearing of 0.2 eV. Each energy had a search for lower electronic states. rev-vdW-DF2's also tested for a magnet, and the other methods have spin only where it found one. Free molecules and solids were relaxed in rev-vdW-DF2 too, in cells and meshes of their own, and each method has one cutoff for them and the slab. Atoms count as bonded within 1.22 times the sum of their covalent radii plus 0.1 Å, and hollows of different stacking aren't told apart. Wavenumbers are with the slab held still, so by the reduced mass the stretch of a bond to one of its atoms is too low, by up to about half where that atom is much the lighter.", "search": "The learned potential PET-MAD relaxed 112 starts, which were made by docking it at random sites. It then tried 96 changes to the lowest. Another learned potential relaxed 144 more starts. DFT relaxed 5 of the proposed structures.", "known_errors": ["Against 9 binding energies of H, O and small molecules on Ru, Rh and Ir, derived from measurements, the mean absolute error was 0.33 eV (29% of the mean size) in rev-vdW-DF2, 0.49 (43%) in r²SCAN+rVV10, 0.33 (29%) in optB88-vdW and 0.29 (25%) in RPBE. In rev-vdW-DF2, all of them were too strong. RPBE's error is mostly that of NH₃ and two alkanes, which it binds too weakly or not at all. In rev-vdW-DF2, 7 differences between them of over 0.2 eV (0.61 on average) were 25% off, and 100% had the right sign. So rev-vdW-DF2 missed our pass mark (0.2 eV and 25%, with differences under 50% off and 85% right in sign). Trends between faces are barely tested. No measured case had a halogen, a precursor or a large ligand, or was on Mo or a compound.", "A random 75 early fragments were searched again, about three times as hard and from another seed. In rev-vdW-DF2 that found a state over 0.1 eV lower (3% of a mean formation energy) in 6 of them, by at most 0.8 eV. The larger ones among them had had about 50 to 65 starts on PET-MAD, where later ones have 112."], "first_starts_that_became_something_else_on_PET-MAD": {"CH3C(O)CHC(O)CHO* + H*": 9, "cyclo[C(CH3)(O)CHC(O)CH2O]*": 3, "cyclo[C(CHC(CH3)(O))(O)CH2O]*": 1}, "formation_energy_eV": {"reaction": "5 CH4(g) + 3 H2O(g) → CH3C(O)CHC(O)CH2O* + 10 H2(g)", "rev-vdW-DF2": 6.23, "r²SCAN+rVV10": 6.43, "optB88-vdW": 5.91, "RPBE": 8.84, "range": "2.93 eV, 43% of their mean size (0.52 eV without RPBE)", "signs": "agree"}, "in_rev-vdW-DF2": {"bonded": "O to 2 Cu; O to 1 Cu; O to 3 Cu", "bonds_to_the_slab_Å": {"O6–Cu(s)": [2.15, 2.16], "O10–Cu(s)": [2.06], "O14–Cu(s)": [2.0, 2.06, 2.13]}, "own_bonds_Å": {"C1–C5": 1.5, "C5–O6": 1.29, "C5–C7": 1.41, "C7–C9": 1.41, "C9–O10": 1.29, "C9–C11": 1.52, "C11–O14": 1.44}, "bader_charge_e": -1.3, "bader_charges_e": {"C1": 0.01, "C5": 0.74, "O6": -1.14, "C7": -0.06, "C9": 0.73, "O10": -1.13, "C11": 0.49, "O14": -1.06}, "work_function_eV": {"clean": 5.02, "with_it": 4.12}, "d_band_centre_of_the_bonded_atoms_when_clean_eV": -2.44, "largest_move_of_a_slab_atom_Å": 0.11, "wavenumbers_cm-1": "47 62 81 103 123 155 164 187 230 250 292 348 364 406 493 555 622 726 773 900 922 943 985 995 1000 1155 1179 1230 1293 1335 1346 1406 1419 1425 1479 1494 2898 2909 2968 2986 3043 3093", "poses_and_their_eV_above_it_on_the_structures_mesh": [["O to 2 Cu; O to 1 Cu; O to 3 Cu", 0.0], ["O to 1 Cu (×2); O to 3 Cu", 0.04], ["O to 1 Cu (×2); C to 1 Cu; O to 3 Cu", 0.07], ["O to 1 Cu; O to 3 Cu (×2)", 0.1]], "structure_Å": "C1 0.00 0.00 3.45; H2 0.51 -0.94 3.70; H3 -0.45 0.44 4.35; H4 -0.81 -0.26 2.74; C5 0.97 0.93 2.77; O6 1.65 0.43 1.80; C7 1.02 2.29 3.14; H8 0.27 2.63 3.86; C9 1.86 3.25 2.56; O10 2.88 2.97 1.84; C11 1.49 4.72 2.69; H12 0.63 4.86 3.36; H13 2.35 5.31 3.06; O14 1.14 5.18 1.37; Cu(s) 1.00 -0.70 0.08; Cu(s) 2.32 1.51 0.07; Cu(s) 3.60 3.76 0.08; Cu(s) 0.93 3.71 -0.06; Cu(s) -0.33 5.97 0.06; Cu(s) 2.37 6.01 0.02"}, "run_times": ["a search for a fragment's poses with the learned potential PET-MAD (78 atoms): 785 s on 16 vCPUs (Intel Xeon).", "relaxations with a learned potential, and not DFT (78 atoms): 29 s on one shared H100.", "rev-vdW-DF2 relaxation of a slab, 6 runs (64 to 78 atoms): 33 to 671 s each on 16 vCPUs (AMD EPYC, Intel Xeon).", "rev-vdW-DF2 single point on a slab, with a search for lower electronic states, 4 runs (64 to 78 atoms): 22 to 991 s each on 16 vCPUs (AMD EPYC, Intel Xeon).", "r²SCAN+rVV10 single point on a slab, with a search for lower electronic states, 2 runs (64 to 78 atoms): 210 to 593 s each on 16 vCPUs (AMD EPYC, Intel Xeon).", "optB88-vdW single point on a slab, with a search for lower electronic states, 2 runs (64 to 78 atoms): 65 to 73 s each on 16 vCPUs (AMD EPYC, Intel Xeon).", "RPBE single point on a slab, with a search for lower electronic states, 2 runs (64 to 78 atoms): 45 to 50 s each on 16 vCPUs (AMD EPYC).", "rev-vdW-DF2 force constants of an adsorbate by finite differences in the DFT code, 3 runs (78 atoms): 385 to 1,067 s each on 16 vCPUs (AMD EPYC, Intel Xeon)."]}